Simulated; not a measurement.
{"formula": "Ba2Ca2BiSbS", "space_group": "I4mm", "property": "surface energy and band edges", "of": {"face": "(1 0 1)", "terminations": ["CaS, with Ba at 0.88 Å and Sb at 1.89 Å beneath it as cut", "Ba, with Bi at 1.00 Å beneath it as cut"]}, "method": {"name": "r²SCAN+rVV10 on a slab, with HSE06 for the band edges that are marked so", "program": "dft", "known_error": "We haven't tested such a face's values against measurement."}, "notes": ["The cut breaks 4.1 Ba–Bi (3.80 Å), 4.1 Ba–Sb (3.80 Å), 2.0 Ba–S (3.13 Å), 2.0 Ca–Bi (3.51 Å), 2.0 Ca–S (2.62 Å) and 2.0 Ca–Sb (3.45 Å) bonds per nm², for the two new faces together.", "The slab's two sides differ, so its energy and stress are their means, and any pair of numbers is in the order of the terminations.", "The slab is bare and stoichiometric. A learned potential (PET-OMat) chose its cut and starting positions, from which r²SCAN+rVV10 relaxed it, with its middle held. A reconstruction may have been missed.", "The remaining notes are on the crystal's structure and ground state.", "The ground state's two gaps alone don't show whether spin–orbit coupling has inverted the bands.", "Without spin–orbit coupling, the gap in r²SCAN+rVV10 of a compound of Pb, Bi or Po can be far wider than the real one, as it is in PbTe and Bi₂Te₃.", "With spin–orbit coupling a gap in r²SCAN+rVV10 is usually too narrow, unless the bands are inverted, so it needn't be nearer the real one than the gap without."], "caution": "Some of these results are doubtful; see the notes after them.", "structure": {"cell": {"a": 5.241, "c": 18.062}, "sites": [["Ba", "2a", 0, 0, 0], ["Ba", "2a", 0, 0, 0.3472], ["Ca", "4b", 0, 0.5, 0.1715], ["Bi", "2a", 0, 0, 0.8003], ["Sb", "2a", 0, 0, 0.5471], ["S", "2a", 0, 0, 0.1733]], "relaxed_in": "r²SCAN+rVV10", "starting_structure": "a calculated one from the Open Quantum Materials Database", "slab": {"atoms": 28, "thickness_A": 20.1, "surface_cell": {"a": 5.24, "b": 9.76, "gamma": 105.6}}}, "values": {"mean_surface_energy_J_per_m2": 0.67, "ionisation_energy_eV": null, "electron_affinity_eV": null, "mean_tensile_surface_stress_averaged_over_directions_N_per_m": 0.5, "outer_atoms_move_out_from_slab_middle_A": [{"Ca": -0.23, "S": 0.19}, {"Ba": -0.55}]}, "ground_state": {"method": "r²SCAN+rVV10", "program": "dft", "energy_above_hull_meV_per_atom": 0, "magnetic_order": "none"}, "notes_on_the_results": {"notes": ["Once relaxed, the slab seems to have an electric field inside, which tilts its levels from one face to the other. So its levels are unreliable, and aren't given as values.", "The values leave out spin–orbit coupling, which takes the crystal's gap from 0.80 to 0.39 eV, and can move both band edges. If it inverts the bands, the real face may have states that cross the gap.", "Another cut of this face gives 0.66 J/m², as the mean of its two sides."]}, "run_times": {"this_property": ["The learned potential PET-OMat, first guess at the structure, which DFT may not use (7 atoms): 12 s on 4 vCPUs (Intel Xeon).", "The learned potential PET-OMat, screening and relaxations of candidate slabs, 4 runs (at most 128 atoms): from 30 s (1 face) to 1.7 min (13 faces) on 16 vCPUs, summing to 3.9 min.", "r²SCAN+rVV10 single point, 19 runs: from 16 s (14 atoms, 60 k-points) to 2.4 min (84 atoms, 6 k-points, cell with vacuum) on 16 vCPUs (Intel Xeon), summing to 19 min.", "r²SCAN+rVV10 single point, 6 runs: from 28 s (7 atoms, 144 k-points) to 59 s (21 atoms, 8 k-points, cell with vacuum) on 4 vCPUs (Intel Xeon), summing to 4.2 min.", "r²SCAN+rVV10 relaxation in a fixed cell, 10 runs (cell with vacuum): from 51 s (28 atoms, 9 k-points, 5 steps) to 4.6 min (84 atoms, 6 k-points, 6 steps) on 16 vCPUs (Intel Xeon), summing to 17 min.", "r²SCAN+rVV10 single point with band energies, 5 runs (cell with vacuum): from 1.8 min (28 atoms, 18 k-points, bands at 18 k-points) to 7.5 min (84 atoms, 6 k-points, bands at 12 k-points) on 16 vCPUs (Intel Xeon), summing to 16 min.", "r²SCAN+rVV10 single point with band energies, 2 runs (7 atoms, bands at 1 k-point): 12 s (75 k-points) and 14 s (72 k-points) on 4 vCPUs (Intel Xeon).", "HSE06 single point with band energies (7 atoms, 75 k-points, bands at 3 k-points): 30 s on 16 vCPUs (AMD EPYC).", "HSE06 single point, 5 runs (cell with vacuum): from 2.0 min (21 atoms, 8 k-points) to 8.6 min (56 atoms, 4 k-points) on 16 vCPUs (Intel Xeon), summing to 17 min.", "Together these used 20 vCPU-hours.", "These runs were for 6 cuts of its faces together."]}}